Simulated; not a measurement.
{"title": "Selective deposition: the packing of a layer of PhSH [benzenethiol] on bare W(110)", "series": [{"series": "Selective deposition: a layer of PhSH [benzenethiol] on each surface", "what_changes": "the surface"}, {"series": "Selective deposition: a layer of each inhibitor on bare W(110)", "what_changes": "the inhibitor"}], "layer": "a layer of C₆H₅S from PhSH, held by C–W and S–W bonds", "equation": "PhSH → C₆H₅S* + ½ H₂", "notation": "A star marks what is bound to the surface.", "method": {"slab": "The slab was cut from the bulk crystal, with 4 atomic layers. The lowest 2 are held at the bulk's places. Its pattern was then repeated in a wider cell. For this record DFT relaxed all but the 42 held atoms of the slab's 84 (W₈₄), in a periodic cell of 12.94 by 12.94 Å at 118° (1.48 nm²) that is 27.5 Å high.", "dft": "Plane-wave PAW DFT, with a cutoff of 510 eV (around which the plane waves fade out), a 2×2 mesh of k-points shifted from Γ by 0.5 and 0.5 of a step, Gaussian smearing of 0.2 eV and a dipole correction. Each gas is one molecule in a box, at the same cutoff. Structures were converged on r²SCAN+rVV10's own forces, nearly always to 0.04 eV/Å, and to 0.1 unless a doubt says otherwise, by our optimiser, in which a learned potential only chooses the next point. Each energy is then a single point with a search for lower electronic states, magnetic ones included. The values in optB88-vdW, rev-vdW-DF2 and RPBE are such single points on r²SCAN+rVV10's structures, and not those methods' own minima or saddles. RPBE has no dispersion term, so can put a state that dispersion binds, as it does a large adsorbed molecule, far too high.", "form": "Its form is the product of a first reaction on the clean face: scission of its S–H bond. Our rule on r²SCAN+rVV10's rates picked it as the likeliest to last, of the forms that were calculated. The hydrogen that it leaves on the face is taken to go as H₂, with no barrier calculated. The fragment may well go on to lose more, which this layer leaves out.", "search": "Molecules were added one at a time, from 405 starts in all, which the potential PET-MAD (PET-MAD-S 1.6, learned from r²SCAN without spin), with D3(BJ) added, relaxed and ranked. The molecules could change their sites, and evenly spaced starts were tried too. The best were also annealed from 450 K with a second learned potential. At each listed coverage DFT took a few steps from the best few of each search, and relaxed the lowest. A lower packing may exist."}, "known_errors": ["This method's transition states missed our check against measurements: r²SCAN+rVV10 put 18 of 19, mostly of small molecules on silicon and metals, lower against the gas than experiments do, and was off by 0.38 eV on average (76% of their mean size, or 3.7 decades in a rate at 250 °C), and rev-vdW-DF2 by 0.30 eV (59%). A second check judged r²SCAN+rVV10's mean errors by pass marks that we fixed beforehand. Its measurements are mostly of small molecules, and its desorptions mostly of weakly bound ones, near 200 K. The 55 free-energy barriers to desorption from metals were 22% off, mostly too high, which passes, but is no better than guessing one value for all (rev-vdW-DF2 was 30% off, mostly too low, and misses). Without Au and Ag r²SCAN+rVV10's error is 32%, which would miss. The 31 on bare oxides and graphite were 18% off, which passes (rev-vdW-DF2 was 29% off, and misses). The 20 prefactors of desorption were 1.5 decades off, mostly too high, which only just passes, but is no better than guessing one value for all. The 16 free-energy barriers to a first reaction on metals were 26% off, mostly too low, which misses (rev-vdW-DF2 was 26% off, mostly too low, and misses). The 14 free-energy barriers to a layer's decomposition on metals were 51% off, mostly too high, which misses, and is no better than guessing one value for all (rev-vdW-DF2 was 50% off, and misses). The worst was four times too high, in a perfect layer that left its fragments no free site, and 3 more layers gave no value. The 10 chances that a precursor reacts at a collision were 4.2 decades off, too high in 8, which misses, and is no better than guessing one value for all (rev-vdW-DF2 was 4.0 decades off, too high in 8, and misses). About half of those references are our estimates from the dose that saturates a face, whereas the calculation is for its best site. The 12 chances that H₂ or CH₄ reacts at a collision with a metal were 1.6 decades off, too high in 12, which passes (rev-vdW-DF2 was 1.0 decades off, too high in 10, and passes). The 43 full layers' densities were 27% off, which misses. On metals the outcome was right for 42 of 43 molecules that react on heating, and 18 of 27 that leave whole, which misses. Another 5 of its slowest cases hadn't ended. No rate was checked for a precursor of Mo, Ru or Hf, on a native oxide, or for any precursor on a layer.", "Of 30 random early layers that were searched again, twice as hard and from another seed, 28 (nine on conductors) were compared in r²SCAN+rVV10, as the other two had since been given another form. The full layer's count changed in 10 (36%), by one molecule in seven and by two in three, so its density is rough. At the same coverage the mean energy of adding moved by 0.05 eV on average (4% of its mean size), either way. The first molecule's moved by over 0.1 eV in five, and by 0.69 eV (32%) at most.", "Every molecule takes one form, that of the first on the clean face, and counts only if it lies about as close to the face as that. Later reactions, such as further bonds to the face or cross-links, are left out, as are the barriers to adding each molecule. The cell holds a whole number of molecules, so the density comes in steps of 0.67 per nm². A real layer has disorder and gaps that so small a cell can't show.", "Energies are electronic ones, extrapolated to no smearing, with no zero-point, thermal or entropy terms and no spin–orbit coupling. They hold for this slab and coverage, and the slab's size wasn't varied for this case.", "These are calculated steps on ideal slabs, and no forecast of whether or where a film grows, even where the methods agree. A rule that we built on such steps called 22 of 50 published cases of selective deposition rightly (44%), where always saying “no selectivity” gets 25."], "coverages": {"about": "An energy of adding is the equation's, for each molecule that was added since the row before, and is negative where that is favourable. Heights are those of each molecule's top atom above the clean face's four highest heavy atoms. The hidden share and the widest opening (a circle's diameter) are of the molecules' van der Waals spheres, seen from straight above. The spacing is the mean distance to the nearest molecule's foot. Charges are Bader's, for each molecule's largest fragment. All but the energies are r²SCAN+rVV10's.", "in_order": [{"molecules": 0, "per_nm2": 0.0, "dipole_e_Å": 0.07, "work_function_eV": 4.96}, {"molecules": 1, "per_nm2": 0.7, "energy_of_adding_eV": {"r²SCAN+rVV10": -4.84, "rev-vdW-DF2": -4.32, "optB88-vdW": -3.98, "RPBE": -2.42}, "bonds_to_the_face": {"S–W": {"for_each_molecule": 3.0, "mean_Å": 2.51}, "C–W": {"for_each_molecule": 10.0, "mean_Å": 2.45}}, "heights_Å": [2.8], "spacing_Å": 12.9, "hidden_share": 0.28, "widest_opening_Å": 7.6, "charge_e": -1.66, "dipole_e_Å": 0.58, "work_function_eV": 4.34}, {"molecules": 2, "per_nm2": 1.3, "bonds_to_the_face": {"S–W": {"for_each_molecule": 3.0, "mean_Å": 2.51}, "C–W": {"for_each_molecule": 10.0, "mean_Å": 2.45}}, "heights_Å": [2.9, 2.9], "spacing_Å": 6.4, "hidden_share": 0.55, "widest_opening_Å": 6.8, "charge_e": -1.76, "dipole_e_Å": 0.93, "work_function_eV": 3.92}, {"molecules": 3, "per_nm2": 2.0, "is": "the full layer", "bonds_to_the_face": {"S–W": {"for_each_molecule": 3.0, "mean_Å": 2.51}, "C–W": {"for_each_molecule": 10.0, "mean_Å": 2.45}}, "heights_Å": [2.9, 2.9, 2.9], "spacing_Å": 6.8, "hidden_share": 0.82, "widest_opening_Å": 1.6, "charge_e": -1.78, "dipole_e_Å": 1.25, "work_function_eV": 3.53}, {"molecules": 4, "per_nm2": 2.7, "is": "one more than the full layer", "bonds_to_the_face": {"S–W": {"for_each_molecule": 2.8, "mean_Å": 2.54}, "C–W": {"for_each_molecule": 7.0, "mean_Å": 2.41}}, "heights_Å": [2.9, 2.9, 2.9, 7.3], "spacing_Å": 4.7, "hidden_share": 0.9, "widest_opening_Å": 1.4, "charge_e": -1.45, "dipole_e_Å": 1.39, "work_function_eV": 3.35}]}, "full_layer": {"criterion": "By our own criterion the layer is full once further molecules would each gain over 2.0 eV less than the first, on average. That is, roughly and within bounds of our own, how much more weakly a molecule could bind and still be taken up and stay at 200 °C.", "molecules": 3, "per_nm2": 2.0, "count_by_each_method_among_the_listed_coverages": {"r²SCAN+rVV10": 3, "rev-vdW-DF2": 3, "optB88-vdW": 3, "RPBE": 3}}, "values": [{"quantity": "the energy of adding the first molecule", "eV": {"r²SCAN+rVV10": -4.84, "rev-vdW-DF2": -4.32, "optB88-vdW": -3.98, "RPBE": -2.42}, "agreement": "The slab's 3 methods with dispersion agree on the sign, and span 0.86 eV, or 18% of r²SCAN+rVV10's value. RPBE, without dispersion, has the same sign as r²SCAN+rVV10."}, {"quantity": "the mean energy of adding a molecule, up to the full layer", "eV": {"r²SCAN+rVV10": -4.8, "rev-vdW-DF2": -4.32, "optB88-vdW": -3.98, "RPBE": -2.3}, "agreement": "The slab's 3 methods with dispersion agree on the sign, and span 0.82 eV, or 17% of r²SCAN+rVV10's value. RPBE, without dispersion, has the same sign as r²SCAN+rVV10."}], "notes": ["On a 3×3 mesh of k-points, r²SCAN+rVV10 moves the first molecule's energy by -0.12 eV (2%).", "On a 3×3 mesh of k-points, r²SCAN+rVV10 moves the full layer's mean energy by -0.03 eV (1%)."], "structure": {"about": "The full layer as r²SCAN+rVV10 relaxed it, in Å, without the hydrogens on carbon. The vacuum lies along +z.", "cell_in_the_plane": [[12.94, 0.0], [-5.99, 11.47]], "molecules": ["S 1.57 2.39 14.57; C 2.52 3.92 14.84; C 1.82 5.18 14.85; C 2.54 6.43 14.90; C 3.98 6.34 14.61; C 4.71 5.10 14.89; C 3.96 3.88 14.76", "S -4.02 5.77 14.56; C -3.10 7.32 14.84; C -1.65 7.28 14.85; C -0.88 8.50 14.90; C -1.62 9.74 14.61; C -3.06 9.81 14.89; C -3.80 8.58 14.76", "S 11.05 2.99 14.60; C 10.12 1.44 14.86; C 8.67 1.49 14.82; C 7.91 0.27 14.90; C 8.65 -0.98 14.62; C 10.10 -1.05 14.90; C 10.83 0.18 14.82"], "atoms_of_the_face_that_they_are_bonded_to": "W 2.31 3.85 12.69; W 2.13 6.58 12.73; W -0.56 8.20 12.73; W -0.80 10.96 12.64; W 4.89 4.91 12.71; W 4.68 7.64 12.64; W 1.92 9.27 12.63; W 7.67 0.53 12.73; W 7.34 5.97 12.66; W 4.46 10.32 12.73; W 10.22 1.61 12.71; W 10.05 4.36 12.75; W -3.06 7.10 12.69; W -0.20 2.73 12.75; W -3.32 9.88 12.71; W 2.48 1.08 12.66"}, "run_times": ["search for a layer's packing with the learned potential PET-MAD and D3(BJ), 9 runs (96 to 192 atoms): 225 to 1,121 s each on 32 vCPUs (AMD EPYC, Intel Xeon).", "r²SCAN+rVV10 relaxation, with the learned potential PET-MAD choosing the steps, 4 runs (84 to 168 atoms): 109 to 268 s each on 16 vCPUs (AMD EPYC, Intel Xeon).", "r²SCAN+rVV10 single point, with a search for lower electronic states, 12 runs (84 to 192 atoms): 846 to 4,164 s each on 16 vCPUs (AMD EPYC, Intel Xeon).", "anneals by molecular dynamics, and relaxations with a learned potential, and not DFT, 9 runs (96 to 192 atoms): 114 to 236 s each on one shared H100.", "r²SCAN+rVV10 start of a relaxation, with the learned potential PET-MAD choosing the steps, 45 runs (96 to 192 atoms): 157 to 1,389 s each on 16 vCPUs (AMD EPYC, Intel Xeon).", "r²SCAN+rVV10 relaxation of a molecule in the DFT code, with the learned potential PET-MAD choosing the steps, 2 runs (2 to 13 atoms): 13 to 22 s each on 8 vCPUs (AMD EPYC).", "r²SCAN+rVV10 single point of a molecule in the DFT code, with a search for lower electronic states, 2 runs (2 to 13 atoms): 14 to 30 s each on 8 vCPUs (AMD EPYC).", "search for a layer's weakest molecule with the learned potential PET-MAD and D3(BJ) (120 atoms): 29 s on 16 vCPUs (AMD EPYC).", "rev-vdW-DF2 single point, with a search for lower electronic states, 5 runs (84 to 132 atoms): 321 to 656 s each on 16 vCPUs (AMD EPYC, Intel Xeon).", "optB88-vdW single point, with a search for lower electronic states, 5 runs (84 to 132 atoms): 448 to 617 s each on 16 vCPUs (AMD EPYC, Intel Xeon).", "RPBE single point, with a search for lower electronic states, 5 runs (84 to 132 atoms): 429 to 1,645 s each on 16 vCPUs (AMD EPYC, Intel Xeon).", "rev-vdW-DF2 single point of a molecule in the DFT code, with a search for lower electronic states, 2 runs (2 to 13 atoms): 14 to 27 s each on 8 vCPUs (AMD EPYC).", "optB88-vdW single point of a molecule in the DFT code, with a search for lower electronic states, 2 runs (2 to 13 atoms): 14 to 19 s each on 8 vCPUs (AMD EPYC).", "RPBE single point of a molecule in the DFT code, with a search for lower electronic states, 2 runs (2 to 13 atoms): 7 to 9 s each on 8 vCPUs (AMD EPYC).", "r²SCAN+rVV10 single point, with a search for lower electronic states, 3 runs (84 to 120 atoms): 567 to 2,689 s each on 32 vCPUs (AMD EPYC, Intel Xeon)."]}